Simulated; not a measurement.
{"material": "A free film of rutile (P4₂/mnm) SnO2 with (101) faces, 6 layers of cations thick, at +2% biaxial strain, bare", "series": ["A free film of rutile (P4₂/mnm) SnO2 with (101) faces, 6 layers of cations thick, bare. What changes is the strain.", "A free film of a compound in the phase rutile (P4₂/mnm) with (101) faces, 6 layers of cations thick, at +2% biaxial strain, bare. What changes is the compound."], "method": "Plane-wave PAW DFT in VASP 6.6.1, with static nuclei and a 600 eV cutoff, on a neutral periodic film of Sn12O24 with 14 Å of vacuum and a dipole correction. It was cut from the crystal's r²SCAN+rVV10 structure (indexed on a cell of 4.748, 4.748 and 3.201 Å at 90.0°, 90.0° and 90.0°), with a face of 4.843 × 5.840 Å at 90.0°. Energies are on a 2×3 k-mesh that is shifted off Γ. Levels are on a 4×4 one with Γ, which can miss a band's edge, and so are HSE06's energies, as differences from r²SCAN+rVV10's. One-shot HSE06 is HSE06's energy and levels on r²SCAN+rVV10's orbitals, without self-consistency. There is no vibrational energy, substrate or electrode. The learned potential PET-MAD, with an electrostatic term of ours, relaxed 183 arrangements of a face on 1 cut between the layers of cations, with the inside held, and then 10 whole films. It also relaxed 5 starts made from the forms that like films take at another thickness or strain, in a smaller cell or in a like compound. With steps from PET-MAD, r²SCAN+rVV10 relaxed 1 structure. No larger cell was searched, and no other phase unless this film or a like one fell into it. Every atom was free, with no symmetry. The other functionals' values are single points on that structure and on its crystal's. By our own marks, a film keeps its phase if at most a twentieth of its middle layers' bonds break, as few are new, and as vectors they lie within 0.35 Å of the crystal's on average. A bond that moves by over 1.2 Å counts as broken.", "known_errors": ["r²SCAN+rVV10's bare surface energies, as means over Wulff shapes, against 17 measured on oxides, nearly all by calorimetry on powders: 28% off on average (our mark is 25%), and 7 are too large in size; the changes between them are 79% off (mark 50%), and 37 of 49 go the right way. This missed our marks. The measurements disagree too: monoclinic ZrO2 has 3.45 J/m² by its heat of solution (Radha et al., 2009), and 1.93 by that of adsorbing water (Drazin and Castro, 2015).", "r²SCAN+rVV10's shifts of the outer atoms, against 18 from diffraction on TiO2, Al2O3, MgO and ZnO: 64% off on average (our mark is 40%), and 12 are too large in size; 16 of 18 have the right sign. This missed our marks.", "The crystals' ionisation energies in HSE06, one-shot or self-consistent, against 9 from photoemission on oxides and GaN: 7% off on average (our mark is 10%), and 3 are too large in size; the changes between them are 71% off (mark 50%), and 24 of 27 go the right way. This missed our marks.", "A search with twice the effort, from another seed, found a lower form, by over 0.02 J/m², in 0 of 40 bare films that keep their phase. The largest gain was 0.00 J/m², or 0% of their mean surface energy.", "The records give the forms so found, but a film with no such start may have missed as much.", "In PBEsol, Quantum ESPRESSO's energies for each area differ from VASP's by 1.1% on average, in 82 of our bare films.", "On average over the 16 of our bare SnO2 films that had both, one-shot HSE06 differs from self-consistent HSE06 by 1.1% in the energy for each area, +0.05 eV (+0.6%) in the ionisation energy and +0.01 eV (+0.5%) in the gap."], "thickness_at_the_crystal's_density_nm": 1.57, "r²SCAN+rVV10_phase": "Of the 36 bonds that its middle has as cut, it has broken 0, and it has made 0 new. As vectors they lie 0.03 Å from the crystal's. The coordination there is 6.0. So it keeps its phase.", "energies": {"about": "The film's energy over that of its crystal under the same strain, for the area of its two faces, so it's their mean.", "surface_energy_J_per_m2": {"r²SCAN+rVV10": 1.963, "r²SCAN": 1.762, "PBEsol": 1.601, "LDA": 1.834, "one-shot HSE06": 1.684, "spread_as_percent_of_the_main_value": 18}, "the_compound's_usual_phase": "rutile (P4₂/mnm)", "the_film's_energy_over_that_phase's_crystal_meV_per_cation": {"r²SCAN+rVV10": 606.1, "r²SCAN": 539.2, "PBEsol": 485.5, "LDA": 578.6, "one-shot HSE06": 524.8}, "its_own_crystal's_part_of_that_meV_per_cation": {"r²SCAN+rVV10": 28.5, "r²SCAN": 20.8, "PBEsol": 14.4, "LDA": 39.0, "one-shot HSE06": 29.5}}, "r²SCAN+rVV10_stress": {"about": "The film's stress beyond its crystal's, as the mean of its two faces. It's positive where a face would shrink, and x is along the cell's first axis.", "surface_stress_N_per_m": {"xx": 2.41, "yy": 3.06, "xy": 0.01}, "the_crystal's_own_GPa": {"xx": 5.5, "yy": 6.7, "xy": 0.0}}, "levels_eV": {"the_top's_vacuum_over_the_bottom's": {"r²SCAN+rVV10": 0.0, "r²SCAN": 0.0, "PBEsol": 0.0, "LDA": 0.0}, "about_the_edges": "Against the vacuum beside each face. The film's own edges are its last filled and first empty levels, wherever in the film they lie. The crystal's edges are those of the bulk, placed by the mean potential at the middle layers' cations, so they leave out surface states and confinement.", "the_film's_own_edges": {"r²SCAN+rVV10": {"top": {"ionisation_energy": 7.42, "electron_affinity": 6.33}, "bottom": {"ionisation_energy": 7.42, "electron_affinity": 6.33}, "gap": 1.09}, "one-shot HSE06": {"top": {"ionisation_energy": 8.29, "electron_affinity": 6.18}, "bottom": {"ionisation_energy": 8.29, "electron_affinity": 6.18}, "gap": 2.11}}, "the_crystal's_edges": {"r²SCAN+rVV10": {"top": {"ionisation_energy": 7.67, "electron_affinity": 6.11}, "bottom": {"ionisation_energy": 7.67, "electron_affinity": 6.11}, "gap": 1.56}, "one-shot HSE06": {"top": {"ionisation_energy": 8.54, "electron_affinity": 5.9}, "bottom": {"ionisation_energy": 8.54, "electron_affinity": 5.9}, "gap": 2.63}}}, "r²SCAN+rVV10_structure": {"about": "Coordinations are Hoppe's effective ones, with their weighted bond lengths. An anion's charge is Bader's, with its hydrogens'. A face's anions are those down to 1.2 Å under its outer layer of cations.", "space_group_within_0.05_A": "P2_1/c", "its_cut_leaves_two_like_faces": true, "the_crystal": {"coordination": 6.0, "bond_A": 2.074, "bader_charge_e": 2.59, "anions": ["4 O on 3 cations at 2.07 Å, -1.29 e"]}, "layers_of_cations_from_the_top": {"coordination": [4.7, 6.0, 6.0, 6.0, 6.0, 4.7], "bond_A": [2.051, 2.076, 2.076, 2.076, 2.076, 2.051], "bader_charge_e": [2.46, 2.58, 2.59, 2.59, 2.58, 2.46]}, "spacings_between_them_A": [2.563, 2.625, 2.606, 2.625, 2.563], "their_changes_from_the_crystal's_percent": [-1.9, 0.5, -0.2, 0.5, -1.9], "each_face's_anions_and_any_foreign_ones_inside": {"top": ["2 O on 2 cations at 2.00 Å, -1.19 e", "2 O on 3 cations at 2.15 Å, -1.25 e"], "bottom": ["2 O on 2 cations at 2.00 Å, -1.19 e", "2 O on 3 cations at 2.15 Å, -1.25 e"]}, "cell_A": [[4.843, 0.0, 0.0], [0.0, 5.84, 0.0], [0.0, 0.0, 28.7]], "fractional_positions": {"O": "0.3088 0.9166 0.7557; 0.1910 0.4166 0.7557; 0.6922 0.3398 0.7029; 0.8077 0.8398 0.7029; 0.1930 0.1024 0.6610; 0.3069 0.6024 0.6610; 0.6898 0.0201 0.6094; 0.8102 0.5201 0.6094; 0.1859 0.7931 0.5726; 0.3141 0.2930 0.5726; 0.6895 0.7090 0.5188; 0.8105 0.2090 0.5188; 0.1896 0.4784 0.4812; 0.3106 0.9784 0.4812; 0.6860 0.3943 0.4274; 0.8142 0.8943 0.4274; 0.1899 0.1672 0.3906; 0.3103 0.6672 0.3906; 0.6931 0.0850 0.3390; 0.8071 0.5850 0.3390; 0.1924 0.8475 0.2971; 0.3080 0.3475 0.2971; 0.6912 0.7707 0.2443; 0.8091 0.2707 0.2443", "Sn": "0.0403 0.1374 0.7262; 0.4595 0.6374 0.7262; 0.9912 0.8111 0.6369; 0.5087 0.3111 0.6369; 0.0035 0.5006 0.5454; 0.4966 0.0006 0.5454; 0.9966 0.1868 0.4546; 0.5035 0.6868 0.4546; 0.0089 0.8762 0.3631; 0.4914 0.3762 0.3631; 0.5406 0.0500 0.2738; 0.9597 0.5500 0.2738"}}, "run_times": ["a crystal's r²SCAN+rVV10 relaxation in VASP, with steps from PET-MAD, 2 runs (6 atoms): 398 to 485 s each on 16 vCPUs (AMD EPYC, Intel Xeon).", "a search of the faces with the learned potential PET-MAD, 2 runs (36 atoms): 97 to 193 s each on 16 vCPUs (AMD EPYC).", "a film's r²SCAN+rVV10 relaxation in VASP, with steps from PET-MAD (36 atoms): 1,515 s on 16 vCPUs (AMD EPYC).", "relaxations with the learned potential PET-MAD (36 atoms): 26 s on 8 vCPUs (AMD EPYC).", "a film's single points in VASP, in r²SCAN+rVV10, r²SCAN, PBEsol and the LDA, with Bader's charges by critic2 (36 atoms): 1,551 s on 16 vCPUs (AMD EPYC).", "a film's one-shot HSE06 single point in VASP, after one in r²SCAN+rVV10 (36 atoms): 2,136 s on 16 vCPUs (Intel Xeon).", "a crystal's single points in VASP, in r²SCAN+rVV10, r²SCAN, PBEsol and the LDA, with Bader's charges by critic2, 2 runs (6 atoms): 233 to 337 s each on 8 vCPUs (AMD EPYC, Intel Xeon).", "a crystal's one-shot HSE06 single point in VASP, after one in r²SCAN+rVV10, 3 runs (6 atoms): 336 to 489 s each on 16 vCPUs (AMD EPYC).", "a crystal's single points in VASP, in r²SCAN+rVV10, r²SCAN, PBEsol and the LDA, with Bader's charges by critic2 (6 atoms): 265 s on 16 vCPUs (Intel Xeon)."]}